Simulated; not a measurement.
{"formula": "KCrZrS4", "space_group": "Pm", "property": "relaxed structure and formation energy", "method": {"name": "r²SCAN", "program": "dft", "known_error": "On compounds other than oxides and halides in our tests, it missed measured formation enthalpies by 0.06 eV per atom and volumes by 1.6% on average. Its competing phases and elements may have used any of our builds. Put on one zero, their energies agreed within 0.13 meV per atom in nine of ten, but about one magnetic run in fifty ended in another state."}, "notes": ["A learned potential took the relaxation's first steps, and DFT finished it. No distortion of lower symmetry was looked for, except any that an order of spins or orbitals brings, so the crystal may be unstable against one.", "The hull is built from a list of measured and predicted phases of these elements, in the same method. Most of those were relaxed by a learned potential and then loosely by DFT, which in a few left the potential's cell as it was.", "In our tests the cohesive energies of 22 transition metals missed by 0.4 eV per atom on average, and a compound carries its elements' errors in proportion.", "A label such as S1 counts that element's sites, in the structure's order.", "The formation energy is relative to bcc K, antiferromagnetic bcc Cr, ω-Zr (lower in r²SCAN than its usual form) and orthorhombic S₈.", "Our list of phases has no other structure of this formula, so none was compared.", "Its gap is called direct or indirect in the zone of the magnetic cell, which is twice as large as the crystal's primitive cell and folds its bands.", "r²SCAN can choose the wrong magnetic order, or give one to a crystal that really has none."], "caution": "Some of these results are doubtful; see the notes after them.", "structure": {"cell": {"a": 6.143, "b": 3.663, "c": 7.861, "beta": 104.99}, "sites": [["K", "1a", 0, 0, 0], ["Cr", "1a", 0.1425, 0, 0.5073], ["Zr", "1b", 0.6427, 0.5, 0.5034], ["S", "1a", 0.53, 0, 0.693], ["S", "1a", 0.7576, 0, 0.3161], ["S", "1b", 0.0533, 0.5, 0.6857], ["S", "1b", 0.2319, 0.5, 0.3274]], "relaxed_in": "r²SCAN", "before_relaxation": {"source": "a guess, made by putting other elements into another crystal's structure, and relaxing or resizing it with learned potentials", "space_group": "Pm", "cell": {"a": 6.102, "b": 3.67, "c": 7.914, "beta": 104.75}, "sites": [["K", "1a", 0, 0, 0], ["Cr", "1a", 0.1404, 0, 0.5071], ["Zr", "1b", 0.64, 0.5, 0.5025], ["S", "1a", 0.5287, 0, 0.6913], ["S", "1a", 0.7544, 0, 0.3164], ["S", "1b", 0.0507, 0.5, 0.6849], ["S", "1b", 0.2287, 0.5, 0.3273]]}}, "values": {"formation_energy_eV_per_atom": -1.538, "energy_above_hull_meV_per_atom": 0, "cohesive_energy_eV_per_atom": 4.66, "band_gap_eV": 1.46, "gap_is_direct": false, "least_direct_gap_eV": 1.48, "density_g_per_cm3": 3.02, "volume_Å3_per_atom": 24.41, "magnetic_order": "antiferromagnetic", "kind_of_order_is_decided_in_this_method": true, "net_moment_μB_per_formula_unit": 0.0, "dimensions_of_bonding": 3, "is_polar": true, "nearest_neighbours_Å": {"Cr–S": 2.45, "Zr–S": 2.54, "K–S": 3.16}, "neighbours": {"K": "6 S at 3.16 to 3.25 Å [distorted KS₆ trigonal prism]", "Cr": "6 S (4 at 2.45 and 2 at 2.46 Å) [CrS₆ octahedron, angles 84 to 97°]", "Zr": "6 S (1 at 2.54, 3 at 2.56 and 2 at 2.57 Å) [ZrS₆ octahedron, angles 86 to 94°]", "S1 and S2": "1 Cr at 2.45 Å, 2 Zr at 2.56 to 2.57 Å and 1 K at 3.21 to 3.25 Å", "S3 and S4": "2 Cr at 2.45 to 2.46 Å, 1 Zr at 2.54 to 2.56 Å and 2 K at 3.16 to 3.18 Å"}, "shortest_distances_of_other_pairs_Å": {"Cr–Zr": 3.57, "K–K": 3.66, "Cr–Cr": 3.66, "Zr–Zr": 3.66, "K–Cr": 3.86}, "lowest_mixture_of_other_formulas": [{"formula": "K2Zr2S5", "space_group": "P2_1/m", "share_of_atoms": 0.468, "formation_energy_eV_per_atom": -1.77, "structure_is_from": "our own calculations"}, {"formula": "K3Cr11S18", "space_group": "C2/m", "share_of_atoms": 0.416, "formation_energy_eV_per_atom": -1.169, "structure_is_from": "the Materials Project"}, {"formula": "ZrS2", "space_group": "P-3m1", "share_of_atoms": 0.117, "formation_energy_eV_per_atom": -1.793, "structure_is_from": "the Materials Project"}], "energy_above_that_mixture_meV_per_atom": -15}, "notes_on_the_results": {"notes": ["Through its 6 S, Cr shares edges with 2 Cr and 4 Zr. Through its 6 S, Zr shares edges with 4 Cr and 2 Zr. That count leaves out K.", "The relaxed crystal is itself among the listed phases, one built by analogy with a form of KCrSnS₄.", "Without a U, the gap in r²SCAN of a compound with moments on an open d shell can be several times too narrow."]}, "run_times": {"relaxation_and_ground_state": ["The learned potential PET-OMat, first guess at the structure, which DFT may not use (7 atoms): 10 s on 4 vCPUs (AMD EPYC).", "r²SCAN single point, 18 runs: from 7 s (7 atoms, 60 k-points, light settings) to 44 s (7 atoms, 240 k-points, spin-polarised) on 4 vCPUs, summing to 3.9 min.", "r²SCAN single point, 3 runs (spin-polarised): from 13 s (28 atoms, 15 k-points, light settings) to 40 s (28 atoms, 18 k-points, light settings) on 16 vCPUs, summing to 67 s.", "r²SCAN relaxation (7 atoms, 60 k-points, spin-polarised, 5 steps): 5 s on 16 vCPUs (AMD EPYC).", "r²SCAN single point with band energies, 2 runs (14 atoms, 120 k-points, spin-polarised): 12 s (bands at 26 k-points) and 22 s (bands at 86 k-points) on 16 vCPUs (AMD EPYC).", "Together these used 44 vCPU-minutes."]}}